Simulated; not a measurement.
{"formula": "VP2", "space_group": "I4/mcm", "property": "altermagnetism and spin splitting", "method": {"name": "r²SCAN", "program": "our DFT code", "known_error": "Its classing of a given order agreed with a second analysis for all 137 antiferromagnets in our tests, so it is as sure as the calculated order and structure."}, "notes": ["In the calculated order, spins are opposed in all of the V–V pairs at 2.81 Å and in none at 3.85 Å. The real crystal's pattern can be another."], "caution": "The crystal's structure or ground state is in some doubt; see the notes after the results.", "values": {"is_altermagnet": false, "largest_spin_moment_within_a_sphere_μB": 1.07}, "structure": {"cell": {"a": 5.441, "c": 5.61}, "sites": [["V", "4a", 0, 0, 0.25], ["P", "8h", 0.1416, 0.6416, 0]], "relaxed_in": "r²SCAN", "starting_structure": "a guess, made by putting other elements into another crystal's structure, and relaxing or resizing it with learned potentials"}, "ground_state": {"method": "r²SCAN", "program": "our DFT code", "energy_above_hull_meV_per_atom": 134, "magnetic_order": "antiferromagnetic"}, "repeats": [{"of": "an analysis of altermagnetism", "report": ["VASP calculated it again in r²SCAN, from its magnetic order and with no atom moved. The largest moment in an atom's sphere is 1.07 μB, where it was 1.07.", "Spin symmetry: it isn't an altermagnet, since a translation takes one spin's atoms to the other's, which makes the two spins' bands the same at every k-point. None of the orders that the ground state searched is one.", "VASP made no search of its own for magnetic orders."], "run_times": {"this_calculation": ["VASP, r²SCAN single point (12 atoms, 36 k-points, spin-polarised, light settings): 71 s on 4 vCPUs (Intel Xeon).", "VASP, r²SCAN single point (12 atoms, 250 k-points, spin-polarised): 3.1 min on 16 vCPUs (Intel Xeon).", "Together these used 54 vCPU-minutes."]}}], "notes_on_the_results": {"notes": ["It isn't an altermagnet, since a translation takes one spin's atoms to the other's, which makes the two spins' bands the same at every k-point. None of the orders that were searched is one.", "The remaining notes are on the crystal's structure and ground state.", "The crystal lies 134 meV per atom above another structure of this formula, one from the Materials Project in space group C2/m.", "Only some starts reach its moments, and DFT often gives such a metal moments that the real one lacks, so this one's may not be real."]}}